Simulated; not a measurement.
{"formula": "Hf2Co2In", "space_group": "Immm", "property": "optical response and colour of a metal", "method": {"name": "r²SCAN", "program": "dft", "known_error": "In our tests on 21 metals, its reflectance near 633 nm missed the measured one by 4 percentage points in the median, but by 19 to 28 in copper, TiN and AuAl₂, and in an earlier test by 38 in VN."}, "notes": ["The spectrum is that of independent particles, without local fields or spin–orbit coupling. The free electrons' damping isn't calculated, but taken as 0.1 eV. The transitions between bands are smeared by 0.1 eV, and their lifetimes, which would smooth peaks and dips, are left out.", "A reflectance is a flat surface's at normal incidence, and the colour is that of its mirror reflection in daylight. They and ε are means over polarisations. The film is free-standing and has that mean ε, and the sunlight is AM1.5G. The sphere is far smaller than the wavelength, and a value for a range is a mean over photon energy.", "These are the figures of the magnetic order that is given, and can change much with that order. The plasma energy and colour can be far off if the moments are false.", "The lowest plasmon is taken as the first energy at which ε₁ rises through zero with an ε₂ under 2, or under 5 if that zero is sharp. The strongest peak of energy loss can lie far higher. Over 8 eV ε₁ often grazes zero, so the plasmon can be many eV wide, and another zero could have counted. Its energy hasn't been tested against measurement.", "The remaining notes are on the crystal's structure and ground state.", "r²SCAN puts the magnetic metals Cr, Fe and Co too low in energy beside many of their compounds, so one that has been made can seem unstable, most of all where that element is among its competing phases.", "r²SCAN can give a metal moments that are too large, or that the real one lacks, and can choose the wrong order."], "caution": "The crystal's structure or ground state is in some doubt; see the notes after the results.", "structure": {"cell": {"a": 4.226, "b": 5.327, "c": 7.504}, "sites": [["Hf", "4i", 0, 0, 0.2923], ["Co", "4g", 0, 0.295, 0], ["In", "2b", 0, 0.5, 0.5]], "relaxed_in": "r²SCAN", "starting_structure": "a guess, made by putting other elements into a known structure and scaling its cell"}, "values": {"unscreened_plasma_energy_of_free_electrons_eV": 3.4, "least_unscreened_plasma_energy_over_polarisations_eV": 2.7, "polarisation_of_plasmon_and_onset": "along c", "lowest_plasmon_eV": 14.74, "interband_onset_eV": null, "reflectance_percent": {"450 nm": 50, "550 nm": 51, "633 nm": 54, "650 nm": 55}, "permittivity_at_633_nm": {"ε1": 0.24, "ε2": 20}, "interband_ε2": {"0.5 eV": 56, "0.75 eV": 43, "1 eV": 36, "1.25 eV": 30, "1.5 eV": 29, "2 eV": 20, "3 eV": 16, "5 eV": 8.4}, "colour_CIELAB": {"L*": 77, "a*": 1, "b*": 1, "C*": 2}, "sunlight_absorbed_by_an_opaque_piece_percent": 43, "daylight_through_a_10_nm_film_percent": 23, "width_of_hyperbolic_range_eV": 0.0, "absorption_of_a_small_sphere_in_water_um2_per_um3": {"400 to 700 nm": 14, "700 to 1350 nm": 4.5}, "mean_interband_ε2_from_800_to_2500_nm": 37}, "ground_state": {"method": "r²SCAN", "program": "dft", "energy_above_hull_meV_per_atom": 133, "magnetic_order": "ferromagnetic", "kind_of_order_is_decided_in_this_method": false}, "notes_on_the_results": {"notes": ["The free electrons' plasma energy is 3.40 eV (3.6 along a, 2.7 along b and 3.8 along c). The plasmon is given for light polarised along c, where the crystal conducts best. That polarisation's ε₁ first rises through zero at 0.44 eV, but with an ε₂ of 84 that is too damped to count as a plasmon. The lowest zero that is sharp, or has little loss, is the plasmon at 14.74 eV.", "Up to 8 eV, the mean ε₂ of the transitions between bands has a local peak of 57 at 0.5 eV. For light polarised along c, the ε₂ of the transitions between bands is already over 1 at 0.3 eV, the lowest energy that is looked at, so no onset is given. A clear window, in which it stays under 1 just above the plasmon, is looked for only where the plasmon lies under 5 eV.", "At 633 nm, by axis, ε is −1.1 + 20i along a, 4.8 + 24i along b and −3.0 + 18i along c.", "The absorption of a small sphere of it in water has no strong, clear peak between 0.5 and 5 eV, but rises to 59 μm² per μm³ by 5 eV. The sphere's plasmon needs ε₁ near −3.5 and a small ε₂.", "From 0.32 eV to 2.33 eV, ε₁ is negative for one polarisation and positive for another, and that is the widest of several such stretches. But to count as hyperbolic it has to be larger in size than ε₂ in both, and no such range is 0.05 eV wide. Within that stretch it comes nearest at 0.62 eV, where ε is −18 + 43i along a, 16 + 39i along b and 1.7 + 83i along c.", "The remaining notes are on the crystal's structure and ground state.", "Another structure of this formula, one built by analogy with a form of Hf₂Ni₂In, in space group P4/mbm, lies 96 meV per atom below the crystal.", "The magnetic order is undecided, since the lowest states are too close to rank with confidence."]}, "run_times": {"this_property": ["r²SCAN single point with independent-particle optics (5 atoms, 1,440 k-points, 97 bands, k·p interpolation between the k-points, spin-polarised): 58 s on 16 vCPUs (AMD EPYC)."]}}